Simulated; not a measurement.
{"formula": "ZnGa2O4", "space_group": "Imma", "property": "point defect", "of": {"defect": "F on O's site", "site": ["O", "8h", 0, 0.005, 0.2354]}, "method": {"name": "r²SCAN supercell at one k-point, searched from several starting structures in PBEsol, corrected for its size, and set against HSE06's band edges", "program": "VASP 6.6.1, with our DFT code for the band edges and the permittivity, and pydefect 0.10.1 for the correction"}, "notes": ["Charges from +1 to −1 were calculated, in a supercell of 84 atoms whose images lie 10.2 Å apart. There, at one mean-value k-point, away from Γ, VASP relaxed twelve defect structures with PBEsol, and then, with r²SCAN, the best at each charge that the defect held. A relaxation stops, often at its first step in the second functional, once it is predicted to gain under 4 meV more in the first or 8 meV in the second, and that gain is counted. One that runs out of steps may have up to 50 meV left. The size correction (after Kumagai and Oba) uses a static permittivity of 10.8 to 11.9 by axis. Of two sites it is on the one that is lowest at a charge of +1, by 0.20 eV in PBEsol. Its other charges were started only there, and on another site its levels may differ.", "The remaining notes are on the crystal's structure and ground state.", "The gap of an oxide of Zn, Cd, In or tetravalent Sn in r²SCAN is often half the real one."], "caution": "Some of these results are doubtful; see the notes after them.", "values": {"host_band_gap_eV": 3.36, "stable_charges": [1, 0], "transition_levels": [{"charges": "+1/0", "above_valence_band_eV": 3.34, "below_conduction_band_eV": 0.03, "kind": "shallow donor"}], "formation_energy_with_fermi_level_at_valence_band_top_eV": {"+1": -2.3, "0": 1.04}, "formation_energy_with_fermi_level_in_mid_gap_eV": -0.62, "growth_for_these_energies": {"favours_the_defect": "most", "chemical_potentials_from_elements_at_0_K_eV": {"F": -3.89, "O": -3.27}, "in_equilibrium_with": ["elemental Zn", "solid ZnO from the Materials Project", "solid ZnF₂ from the Materials Project"]}}, "structure": {"cell": {"a": 5.811, "b": 5.934, "c": 8.328}, "sites": [["Zn", "4c", 0.25, 0.25, 0.25], ["Ga", "4a", 0, 0, 0], ["Ga", "4e", 0, 0.25, 0.6347], ["O", "8h", 0, 0.005, 0.2354], ["O", "8i", 0.2352, 0.25, 0.9979]], "relaxed_in": "r²SCAN", "starting_structure": "a guess, made by putting other elements into another crystal's structure, and relaxing or resizing it with learned potentials"}, "ground_state": {"method": "r²SCAN", "program": "our DFT code", "energy_above_hull_meV_per_atom": 57, "magnetic_order": "none"}, "notes_on_the_results": {"notes": ["Aligned by the mean electrostatic potential, HSE06's valence-band top lies 0.99 eV below r²SCAN's, and its conduction-band bottom 0.32 eV above r²SCAN's, whose gap is 2.06 eV with the supercell's settings. Unless it is said below, a deep level stays put while those edges move, so its depth changes by that edge's shift.", "The level (+1/0) is shallow: no deeper state of its electron was found by a search that began in PBEsol, and a hydrogen-like model with a calculated band mass of 0.26 free-electron masses binds it by roughly 0.027 eV.", "At a charge of +1, it has 2 Ga at 1.94 to 2.18 Å and 2 Zn at 2.26 Å, where O had 2 Ga at 1.86 to 1.96 Å and 2 Zn at 2.06 Å.", "These energies put the crystal 3 meV per atom above its competing phases of other formulas, which is within the functional's error, so it is taken as level with them, which narrows the chemical potentials' range or fixes them.", "At a charge of −1 the extra electrons spread widely from each of the search's usual starting structures that settled in PBEsol, whose conduction band lies too low. So four distorted starting structures were relaxed again at a k-point where that band lies 0.91 eV higher. The lowest structure that kept those electrons localised was relaxed in r²SCAN at the usual k-point, and kept them there too.", "With the Fermi level at the valence-band top, the formation energy is 5.86 eV at a charge of −1. By these runs that charge is never stable, and in a larger cell the defect may not keep it.", "F₂ and O₂ are taken as no richer than at 1000 K and 1 bar, and all else is at 0 K. With the Fermi level less than 2.30 eV above the valence-band top its energy is below zero, so it would form until it had pushed the Fermi level back.", "Only the nearest neighbours are listed, so longer bonds may be left out. HSE06 often makes so wide a gap too narrow, by a few tenths of an eV or, in the widest, by over 2 eV, so levels may lie further from one edge or both than is given, and one just inside the true gap may be missed. The edges' error also passes into the formation energies of charged states, and of those with a shallow or localised carrier.", "The remaining notes are on the crystal's structure and ground state.", "The crystal lies 57 meV per atom above another structure of this formula, one from the Materials Project in space group Fd-3m."], "on_the_method": {"known_error": "Twenty donors' levels were 0.15 eV from measured ones on average, but the seven deeper than 0.1 eV were 0.4 off and the worst 1.4; formation energies were 0.5 eV off for Schottky and Frenkel pairs, nearly all in halides, and a like calculation of neutral oxygen vacancies was 0.8 eV off."}}, "run_times": {"this_property": ["Our DFT code, r²SCAN single point (14 atoms, 4×4×4 k-mesh): 8 s on 4 vCPUs (AMD EPYC).", "Our DFT code, HSE06 single point (14 atoms, 4×4×4 k-mesh): 16 s on 16 vCPUs (AMD EPYC).", "Our DFT code, r²SCAN single point with band energies (14 atoms, 5×5×5 k-mesh, bands at 4 k-points): 12 s on 4 vCPUs (AMD EPYC).", "Our DFT code, r²SCAN DFPT Γ-point phonons, permittivity and Born charges with their ground state (14 atoms, 5×5×5 k-mesh, further k-points of its own for the field's response): 43 s on 16 vCPUs (AMD EPYC).", "pydefect, finite-size charge corrections, 13 runs: 2 to 3 s each on 4 vCPUs, summing to 27 s.", "Its runs, timed or not, include those on the perfect crystal, and any on an element, but not those behind its hull of competing phases."]}}